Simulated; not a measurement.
{"formula": "Sb2Te2Se", "space_group": "R-3m", "property": "effective masses", "method": {"name": "r²SCAN+rVV10 without spin–orbit coupling or phonons, as the bare bands' conductivity masses, averaged over each edge's carriers at 300 K", "program": "The DFT code and BoltzTraP2 26.3.1", "known_error": "In our tests on two lead chalcogenides, of whose gaps spin–orbit coupling takes much, masses without it were about four times the measured ones or more."}, "notes": ["A carrier's mass is the harmonic mean over directions.", "The distance to the next band is the least at one k-point, among the states within 0.1 eV of the edge.", "A density-of-states mass gives the effective density of states at 300 K, and can lie under the conductivity mass where a band isn't parabolic.", "The remaining notes are on the crystal's structure and ground state.", "The ground state's two gaps alone don't show whether spin–orbit coupling has inverted the bands.", "Without spin–orbit coupling, a narrow gap in r²SCAN+rVV10 of a compound of Sb, Te, Hg or Tl can be too wide as well as too narrow.", "With spin–orbit coupling a gap in r²SCAN+rVV10 is usually too narrow, unless the bands are inverted, so it needn't be nearer the real one than the gap without."], "caution": "Some of these results are doubtful; see the notes after them.", "structure": {"cell": {"a": 4.199, "c": 30.501}, "sites": [["Sb", "6c", 0, 0, 0.3919], ["Te", "6c", 0, 0, 0.218], ["Se", "3a", 0, 0, 0]], "relaxed_in": "r²SCAN+rVV10", "starting_structure": "a measured one from the Crystallography Open Database"}, "values": {"electron_mass_mₑ": 0.12, "electron_masses_by_direction_mₑ": {"in the ab plane": 0.12, "along c": 0.13}, "electron_density_of_states_mass_mₑ": 0.1, "effective_density_of_conduction_states_at_300_K_per_cm3": 8.4e+17, "conduction_bottom_at": "Γ", "distance_to_the_next_conduction_band_eV": 0.36, "hole_mass_mₑ": 0.13, "hole_masses_by_direction_mₑ": {"in the ab plane": 0.14, "along c": 0.12}, "hole_density_of_states_mass_mₑ": 0.11, "effective_density_of_valence_states_at_300_K_per_cm3": 9.7e+17, "valence_top_at": "Γ", "distance_to_the_next_valence_band_eV": 1.34}, "ground_state": {"method": "r²SCAN+rVV10", "program": "dft", "energy_above_hull_meV_per_atom": 0, "magnetic_order": "none"}, "notes_on_the_results": {"notes": ["Spin–orbit coupling, which is left out, takes much of HSE06's gap, so the real masses may be far from these, and even several times lighter.", "With spin–orbit coupling HSE06 leaves little or no gap, so the real crystal may be a semimetal without these band edges.", "The remaining notes are on the crystal's structure and ground state.", "Learned potentials relaxed some other structures of this formula and put them higher, and DFT didn't calculate them, so one may still be lower."]}, "run_times": {"this_property": ["r²SCAN+rVV10 single point with band energies, 3 runs (5 atoms, 169 k-points): from 15 s (bands at 49 k-points) to 35 s (bands at 164 k-points) on 4 vCPUs, summing to 65 s.", "r²SCAN+rVV10 single point with band energies, 3 runs (5 atoms, 169 k-points): from 6 s (bands at 244 k-points) to 7 s (bands at 320 k-points) on 16 vCPUs (AMD EPYC), summing to 20 s.", "BoltzTraP2, band interpolation and Boltzmann transport (5 atoms, 4 bands, 583 irreducible k-points): 24 s on 4 vCPUs (AMD EPYC).", "Together these used 11 vCPU-minutes."]}}